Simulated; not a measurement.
{"formula": "MnAmSbO6", "space_group": "P-31c", "property": "effective masses", "method": {"name": "r²SCAN+U without spin–orbit coupling or phonons, as the bare bands' conductivity masses, averaged over each edge's carriers at 300 K", "program": "The DFT code and BoltzTraP2 26.3.1"}, "notes": ["A carrier's mass is the harmonic mean over directions.", "The distance to the next band is the least at one k-point, among the states within 0.1 eV of the edge.", "The masses are averaged over magnetic domains.", "A density-of-states mass is that of one band with both spins which would hold as many carriers.", "The moments are held in their order, which a real crystal may have lost at 300 K. Another order, even of nearly the same energy, can halve or double a heavy mass.", "These masses can depend strongly on the U, and with the same U two codes differed by a quarter in one of our tests. Real carriers in such a crystal may hop as small polarons, which are left out.", "In reality an actinide's 5f bands are much changed by spin–orbit coupling and by correlation, which are left out, so the figures for any edge that is made of them are only a rough guide.", "Coordinates of k are in the reciprocal axes of the conventional cell.", "The remaining notes are on the crystal's structure and ground state.", "Nearly all the compounds of Am from which the hull is built are copies of like elements' compounds, so a missing competing phase is likelier than usual.", "A partly filled 5f shell has several states in r²SCAN, and a calculation can end in one that is up to 0.1 eV per atom above the lowest, with another gap and another ranking of the magnetic orders. In our tests against measurement, r²SCAN bound trivalent americium too weakly, by about 0.8 eV for each Am atom, and tetravalent by 0.4. So it can make americium divalent where it really isn't.", "The ground state's moments on americium are the spins alone, without the orbital moments that spin–orbit coupling brings. In trivalent americium, the usual kind, the orbital moment cancels the spin, so americium may really have no moment.", "r²SCAN puts the filled 5f levels of americium too high and the empty ones too low, so the real gap may be much wider than r²SCAN's, as it was by 1.5 to 2 eV in our tests of three dioxides.", "The ground state's two gaps alone don't show whether spin–orbit coupling has inverted the bands.", "With spin–orbit coupling a gap in r²SCAN+U is usually too narrow, unless the bands are inverted, so it needn't be nearer the real one than the gap without.", "r²SCAN+U can choose the wrong magnetic order, or give one to a crystal that really has none."], "caution": "Some of these results are doubtful; see the notes after them.", "structure": {"cell": {"a": 5.113, "c": 10.132}, "sites": [["Mn", "2c", "1/3", "2/3", 0.25], ["Am", "2b", 0, 0, 0], ["Sb", "2d", "2/3", "1/3", 0.25], ["O", "12i", 0.0099, 0.3724, 0.1435]], "relaxed_in": "r²SCAN+U (U = 1.7 eV on Mn)", "starting_structure": "a guess, made by putting other elements into another crystal's structure, with its cell estimated from like compounds, by learned potentials and a fit to DFT's volumes"}, "values": {"electron_mass_mₑ": 3.1, "electron_masses_by_direction_mₑ": {"in the ab plane": 3.1, "along c": 2.9}, "electron_density_of_states_mass_mₑ": 2.8, "effective_density_of_conduction_states_at_300_K_per_cm3": 1.1e+20, "conduction_bottom_at": "near k = (0.34, 0.33, 0.27)", "distance_to_the_next_conduction_band_of_its_spin_eV": 0.05, "distance_to_the_conduction_bottom_of_the_other_spin_eV": 1.22, "hole_mass_mₑ": 7.2, "hole_masses_by_direction_mₑ": {"in the ab plane": 8.9, "along c": 5.2}, "hole_density_of_states_mass_mₑ": 7.0, "effective_density_of_valence_states_at_300_K_per_cm3": 4.6e+20, "valence_top_at": "near k = (0.28, −0.14, 0.47)", "distance_to_the_next_valence_band_of_its_spin_eV": 0.01, "distance_to_the_valence_top_of_the_other_spin_eV": 2.24}, "ground_state": {"method": "r²SCAN+U", "program": "dft", "energy_above_hull_meV_per_atom": 18, "magnetic_order": "ferromagnetic"}, "notes_on_the_results": {"notes": ["Spin–orbit coupling, which is left out, takes much of r²SCAN+U's gap, so the real masses may be far from these, and even several times lighter.", "HSE06 puts the conduction bottom near k = (0.35, 0.27, 0.14), so the electrons' masses may differ from these.", "The gap of these bands, 0.32 eV, is well under HSE06's, 2.30, so their edges may be other states than the real ones, or have other shapes.", "The real crystal may be a metal, without these band edges.", "The remaining notes are on the crystal's structure and ground state.", "A distortion to a lower symmetry strains the crystal by up to 0.8% and shifts atoms by up to 0.03 Å, which is averaged out in the structure that is given."], "on_the_method": {"known_error": "We have no test on magnets or on bands as narrow as its electrons' and holes', whose masses depend strongly on the functional and the U, and whose real carriers often hop as small polarons."}}, "run_times": {"this_property": ["r²SCAN+U single point with band energies, 6 runs (18 atoms, 180 k-points, spin-polarised): from 44 s (bands at 65 k-points) to 4.2 min (bands at 320 k-points) on 16 vCPUs, summing to 9.8 min.", "BoltzTraP2, band interpolation and Boltzmann transport (18 atoms, 8 bands, 578 irreducible k-points): 10 s on 4 vCPUs (AMD EPYC).", "Together these used 2.6 vCPU-hours."]}}